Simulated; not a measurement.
{"material": "amorphous Zr₂Al₂O₇", "defect": "Cl in place of O", "method": "These results are calculated by density functional theory, in the hybrid HSE06 unless a key names another functional. The film is modelled by 6 periodic cells, with no surface, which were chosen from 8 for a low energy and a wide gap. First the learned potential PET-MAD-S 1.6 quenched them from the melt at about 60 K/ps, with springs to keep hot anions from pairing. r²SCAN then aged each by keeping whichever of over 100 local disturbances lowered it, and r²SCAN+rVV10 relaxed it to zero stress. Plain r²SCAN then relaxed its atoms once more. Each site is a random O atom of a cell. The film only relaxes about the defect, and isn't melted or annealed with it, so an impurity that was there during growth may be bonded otherwise. Our plane-wave PAW DFT code relaxed each charge at fixed volume and spin, first in r²SCAN (500 eV) from distorted starts and from the neighbouring charges' structures, and then in HSE06 (450 eV) from the best of those, at Γ. Spin–orbit coupling and zero-point motion are left out. Charged cells have Kumagai and Oba's correction, and vertical levels that of Gake et al., both in our own code, with the film's dielectric constants from perturbation theory in r²SCAN, at Γ in one to three of its cells.", "known_error": "In our tests, mostly on vacancies, H and main-group guests in oxides and nitrides, a site's thermodynamic level in HSE06 moved by 0.05 eV in VASP at the same structures (root mean square), by 0.2 in a cell four times as large, and by 0.2 with 60% more starts, which moved a mean of six sites by 0.1. Most hardly moved, and a few by 1 eV or more. Those starts moved HSE06's vertical levels by 0.4 eV, and formation energies in both HSE06 and r²SCAN by 0.2, apart from two sites in Si₃N₄. Where we compared them, HSE06's gaps of such cells lay from about 1.5 eV under measured ones (SiO₂ and AlN) to about 1 over (Nb₂O₅), so whether a level near an edge is in a real film's gap isn't settled.", "check_against_measurements": "In HSE06, eleven vertical levels in amorphous oxides were 0.9 eV from measured absorption, photoemission and detrapping energies (root mean square), which misses our bar of 0.6, though an absorption also has the attraction that these leave out. The error in a change was 1.2 eV, against 2.1 for predicting none. HSE06's thermodynamic levels in two silicate glasses failed against redox potentials in melts: under 80% of pairs were in order, and changes were worse than predicting none. A melt compensates each charge and these cells don't, and the errors follow the defect's charge, by about 1 eV for each unit.", "definitions": "A level is the Fermi level at which two relaxed charges are equal in energy, whatever barrier lies between them. A vertical level keeps the atoms of its first charge, and has no attraction between electron and hole. Each method's edges are its own highest filled and lowest empty levels of the same cell with nothing added. They can be tail states, and they and the film's own traps can lie on the miscoordinated atoms that a fast quench leaves. U is the level at which a charge gains an electron less that at which it loses one. It is given only at sites where every carrier is on or beside the defect, so its mean needn't be the difference of the mean levels. A carrier counts as spread if under about half of it lies in a sphere of 15 atoms' volume. So small a cell can't hold a shallow, hydrogen-like state. A state with no unpaired electron is spin-restricted. Each method has its own state of each charge, which is the lowest that it found, except that one with a spread carrier has to be 0.7 eV lower to count, and one with a carrier trapped elsewhere 0.5 eV. Charges that weren't tried can be lower, as the film itself can trap further carriers. A bond is any contact within 0.45 Å of the covalent radii's sum that no third atom bridges at over 80°. Formation energies have the Fermi level at the method's own valence edge, and exchange atoms with Cl₂ molecules and O₂ molecules. They leave out what the glass itself gained, where undoing the defect shows a gain. An atom's spin or share is that in its Voronoi cell.", "charges_tried": ["+1", "0", "−1"], "site": "2 of 6", "place_angstrom": [10.3, 8.76, 2.85], "bonds_of_the_O_that_was_there_in_r2scan": "Al at 1.81, Zr at 2.04, Zr at 2.13 Å", "the_host_cells_atoms_by_number_of_bonds_in_r2scan": {"Al": {"4": 7, "5": 10, "6": 3}, "O": {"2": 1, "3": 44, "4": 24, "5": 1}, "Zr": {"5": 1, "6": 4, "7": 10, "8": 5}}, "structure_before_relaxing_made_from_the_r2scan_host": {"lattice_angstrom": [[10.906, -0.056, -0.169], [-0.057, 10.584, 0.031], [-0.17, 0.031, 10.558]], "positions_angstrom": {"Al1": [3.55, 3.93, 9.39], "Al2": [6.1, 5.06, 1.66], "Al3": [6.37, 8.73, 8.16], "Al4": [2.34, 6.41, 5.36], "Al5": [7.37, 2.56, -0.12], "Al6": [3.26, 8.27, 7.89], "Al7": [9.19, 10.02, 7.3], "Al8": [7.34, 7.09, 10.39], "Al9": [6.21, 3.18, 7.43], "Al10": [3.85, 9.82, 2.45], "Al11": [1.69, 1.82, 9.35], "Al12": [5.55, 7.2, 3.31], "Al13": [10.15, 10.46, 10.35], "Al14": [8.52, 5.2, 7.94], "Al15": [10.39, 1.71, 5.35], "Al16": [9.75, 10.48, 2.83], "Al17": [2.32, 9.44, 0.17], "Al18": [3.51, 9.02, 5.2], "Al19": [0.51, 7.87, 9.12], "Al20": [1.7, 11.08, 6.83], "O21": [8.63, 7.05, 11.61], "O22": [9.28, 9.27, 5.56], "O23": [7.06, 4.76, 7.01], "O24": [3.32, 0.02, 4.25], "O25": [10.43, 8.75, 7.73], "O26": [4.67, 5.93, 2.3], "O27": [8.99, 6.41, 6.73], "O28": [6.18, 1.02, -0.25], "O29": [7.41, 1.8, 1.68], "O30": [6.36, 7.21, 7.3], "O31": [5.49, 0.22, 2.3], "O32": [6.04, 6.27, 0.26], "O33": [1.94, 3.55, 8.69], "O34": [9.99, 4.17, 8.03], "O35": [9.24, 3.93, 2.27], "O36": [2.39, 9.46, 6.8], "O37": [4.09, 9.04, 0.71], "O38": [6.7, 1.2, 4.71], "O39": [6.93, 7.88, 4.49], "O40": [4.21, 8.38, 3.57], "O41": [0.64, 4.02, 0.69], "O42": [9.15, 10.62, 1.08], "O43": [0.5, 9.16, -0.08], "O44": [4.7, 9.33, 8.39], "O45": [0.96, 0.86, 5.25], "O46": [6.14, 3.69, 0.49], "O47": [4.06, 6.75, 8.67], "O48": [0.84, 3.34, 3.15], "O49": [7.54, 2.78, 8.6], "O50": [1.65, 8.02, 4.74], "O51": [10.92, 3.38, 5.59], "O52": [9.26, 1.2, 6.61], "O53": [9.32, 6.59, 4.29], "O54": [0.67, 1.4, 7.9], "O55": [0.88, 6.72, 7.64], "O56": [3.35, 5.02, 0.09], "O57": [2.49, 0.24, 9.57], "O58": [-0.05, 6.53, 10.08], "O59": [3.41, 3.38, 2.35], "O60": [6.54, 8.3, 1.95], "O61": [11.32, 0.77, 2.28], "O62": [11.07, 1.51, 10.19], "O63": [7.11, 5.95, 2.95], "O64": [2.27, 8.2, 9.41], "O65": [4.89, 4.11, 8.3], "O66": [5.38, 5.88, 4.95], "O67": [2.07, 9.42, 2.02], "O68": [2.35, 6.92, 1.37], "O69": [2.64, 5.55, 3.83], "O70": [3.66, 2.33, 10.12], "O71": [8.97, 2.99, 10.47], "O72": [9.2, 0.17, 8.93], "O73": [9.46, 1.5, 3.8], "O74": [3.62, 7.45, 6.23], "O75": [7.02, 8.71, 9.83], "O76": [3.27, 2.56, 4.76], "O77": [5.43, 3.31, 5.74], "O78": [3.28, 1.29, 7.22], "O79": [8.42, 4.11, 4.71], "O80": [0.2, 5.95, 2.46], "O81": [8.19, 5.76, 9.53], "O82": [5.84, 3.52, 2.98], "O83": [8.05, 9.89, 3.18], "O84": [5.15, 9.82, 5.7], "O85": [5.7, 1.45, 7.48], "O86": [7.44, 9.72, 7.21], "O87": [2.92, 5.02, 6.4], "O88": [0.59, 5.84, 5.43], "O89": [3.26, 0.96, 1.84], "Zr90": [4.24, 4.26, 4.19], "Zr91": [4.08, 6.97, 0.2], "Zr92": [8.42, 7.77, 2.87], "Zr93": [4.92, 5.83, 7.11], "Zr94": [7.63, 2.58, 3.56], "Zr95": [2.12, 1.52, 3.42], "Zr96": [1.18, 7.86, 2.78], "Zr97": [10.49, 2.47, 1.46], "Zr98": [7.51, 5.91, 5.24], "Zr99": [4.69, 1.32, 5.65], "Zr100": [6.97, 10.15, 1.22], "Zr101": [7.13, 9.82, 5.18], "Zr102": [10.48, 7.59, 5.98], "Zr103": [9.57, 2.16, 8.51], "Zr104": [4.47, 0.68, 8.89], "Zr105": [0.96, 4.65, 7.22], "Zr106": [4.93, 2.12, 1.46], "Zr107": [10.36, 4.63, 3.93], "Zr108": [2.13, 4.92, 1.82], "Zr109": [9.77, 5.38, 10.95], "Cl110": [10.3, 8.76, 2.85]}}, "gap_in_hse06_ev": 5.45, "gap_in_r2scan_ev": 4.21, "levels": [{"charges": "+1/0", "above_valence_edge_in_hse06_ev": 4.49, "below_conduction_edge_in_hse06_ev": 0.95, "above_valence_edge_in_r2scan_ev": 3.75, "notes_on_hse06": ["Here a carrier lies mainly on the film's atoms beyond the defect's first neighbours at charge 0, in a trap that the film has anyway or that the defect made."]}, {"charges": "0/−1", "above_valence_edge_in_hse06_ev": 4.37, "below_conduction_edge_in_hse06_ev": 1.08, "above_valence_edge_in_r2scan_ev": 3.57, "notes_on_hse06": ["Here a carrier lies mainly on the film's atoms beyond the defect's first neighbours at charge 0 and −1, in a trap that the film has anyway or that the defect made."]}, {"charges": "+1/−1", "above_valence_edge_in_hse06_ev": 4.43, "below_conduction_edge_in_hse06_ev": 1.02, "above_valence_edge_in_r2scan_ev": 3.66, "notes_on_hse06": ["Here a carrier lies mainly on the film's atoms beyond the defect's first neighbours at charge −1, in a trap that the film has anyway or that the defect made."]}], "states_in_hse06": [{"charge": "+1", "unpaired_electrons": 0, "lowest_of_the_charges_tried_at_fermi_levels": "below 4.43 eV", "formation_energy_in_hse06_ev": -0.16, "formation_energy_in_r2scan_ev": 0.8, "correction_included_in_hse06_ev": 0.12, "bonds_of_the_added_Cl": "Zr at 2.58, Al at 2.59, Zr at 2.60, Zr at 3.02 Å", "unpaired_electrons_tried_in_either_method": [0], "starts": {"HSE06": 1, "r²SCAN": 10}, "largest_force_ev_per_angstrom": 0.017, "relaxed_positions_of_atoms_that_moved_over_0.15_angstrom": {"Al1": [3.56, 4.08, 9.25], "Al2": [6.2, 4.94, 1.74], "Al4": [2.27, 6.4, 5.55], "Al5": [7.28, 2.52, -0.36], "Al7": [9.15, 9.83, 7.46], "Al8": [7.42, 6.92, 10.33], "Al10": [3.72, 10.01, 2.54], "Al11": [1.8, 1.98, 9.23], "Al12": [5.41, 7.13, 3.36], "Al13": [9.87, 10.16, 10.78], "Al14": [8.49, 4.89, 7.97], "Al16": [8.91, 10.94, 2.63], "Al19": [0.59, 8.04, 9.16], "O22": [9.02, 8.92, 5.8], "O23": [6.99, 4.88, 6.93], "O25": [10.52, 8.64, 7.68], "O26": [4.71, 5.78, 2.34], "O27": [9.25, 6.01, 6.69], "O29": [7.6, 1.44, 2.09], "O30": [6.46, 7.38, 6.98], "O31": [5.29, 0.45, 2.43], "O32": [6.2, 6.04, 0.31], "O33": [2.0, 3.71, 8.49], "O34": [10.02, 3.96, 8.15], "O35": [9.48, 4.23, 1.91], "O37": [4.26, 9.36, 0.67], "O38": [6.71, 0.95, 5.01], "O39": [6.81, 7.77, 4.41], "O40": [3.97, 8.33, 3.55], "O41": [0.84, 4.25, 0.66], "O42": [8.54, 9.71, 1.13], "O46": [6.21, 3.52, 0.57], "O47": [4.34, 6.96, 8.68], "O48": [0.63, 3.08, 3.19], "O49": [7.57, 3.06, 8.49], "O50": [1.65, 8.0, 4.92], "O51": [10.74, 3.33, 5.59], "O52": [9.36, 0.96, 6.74], "O55": [1.22, 6.64, 7.27], "O56": [3.59, 5.21, -0.05], "O58": [0.19, 6.5, 9.77], "O59": [3.3, 3.51, 2.38], "O60": [6.19, 8.16, 1.95], "O61": [10.46, 0.66, 1.6], "O62": [11.24, 1.92, 10.03], "O65": [4.91, 4.21, 8.16], "O68": [2.77, 7.12, 1.27], "O69": [2.65, 5.82, 3.74], "O70": [3.6, 2.49, 10.05], "O71": [8.82, 2.39, 10.47], "O72": [9.33, -0.02, 9.13], "O73": [9.28, 1.52, 3.97], "O75": [6.64, 8.41, 9.86], "O77": [5.68, 3.16, 5.53], "O79": [8.36, 4.09, 4.55], "O80": [0.5, 6.23, 2.3], "O81": [8.39, 5.73, 9.5], "O83": [7.77, 9.77, 3.41], "O84": [5.01, 9.76, 5.73], "O86": [7.36, 9.79, 7.47], "O87": [3.23, 4.97, 6.09], "O88": [0.58, 5.66, 5.26], "O89": [3.01, 1.12, 1.9], "Zr90": [4.15, 4.38, 4.21], "Zr91": [4.51, 7.17, 0.19], "Zr92": [8.23, 7.81, 2.78], "Zr93": [4.97, 5.95, 7.02], "Zr94": [7.33, 2.43, 3.89], "Zr95": [2.06, 1.65, 3.59], "Zr96": [1.74, 7.75, 2.91], "Zr97": [10.58, 2.65, 1.17], "Zr100": [6.51, 10.03, 1.23], "Zr101": [7.04, 9.55, 5.41], "Zr103": [9.73, 1.92, 8.58], "Zr105": [0.68, 4.63, 7.21], "Zr106": [4.71, 2.24, 1.47], "Zr108": [2.39, 5.15, 1.61], "Zr109": [10.05, 5.71, 10.98], "Cl110": [10.49, 9.0, 3.29]}}, {"charge": "0", "unpaired_electrons": 1, "carriers": "some trapped elsewhere in the film", "formation_energy_in_hse06_ev": 4.33, "formation_energy_in_r2scan_ev": 4.56, "bonds_of_the_added_Cl": "Zr at 2.51, Zr at 2.60, Zr at 3.12 Å", "atoms_with_most_spin": [{"atom": "Zr106", "spin": 0.37, "from_the_added_atom_angstrom": 6.7, "bonds": "O at 2.13, O at 2.14, O at 2.15, O at 2.17, O at 2.31, O at 2.32, O at 2.49 Å"}, {"atom": "Zr99", "spin": 0.14, "from_the_added_atom_angstrom": 6.2, "bonds": "O at 2.10, O at 2.11, O at 2.11, O at 2.13, O at 2.14, O at 2.19, O at 2.36 Å"}, {"atom": "Zr94", "spin": 0.11, "from_the_added_atom_angstrom": 5.5, "bonds": "O at 1.98, O at 2.05, O at 2.06, O at 2.08, O at 2.17, O at 2.27 Å"}], "other_minima": [{"uncorrected_energy_over_this_in_hse06_ev": 0.31, "unpaired_electrons": 1}, {"uncorrected_energy_over_this_in_hse06_ev": 0.57, "unpaired_electrons": 1}], "unpaired_electrons_tried_in_either_method": [1], "starts": {"HSE06": 4, "r²SCAN": 20}, "largest_force_ev_per_angstrom": 0.027, "relaxed_positions_of_atoms_that_moved_over_0.15_angstrom": {"Al1": [3.47, 4.03, 9.17], "Al2": [6.26, 4.99, 1.76], "Al3": [6.25, 8.66, 8.11], "Al4": [2.3, 6.39, 5.59], "Al5": [7.26, 2.54, -0.37], "Al7": [9.18, 9.8, 7.48], "Al8": [7.47, 6.89, 10.33], "Al10": [3.75, 10.02, 2.72], "Al11": [1.8, 1.93, 9.25], "Al13": [9.81, 10.09, 10.85], "Al14": [8.48, 4.85, 8.02], "Al16": [8.68, 11.1, 2.6], "O21": [8.73, 7.2, 11.54], "O22": [9.06, 8.87, 5.86], "O23": [7.0, 4.92, 6.95], "O25": [10.56, 8.63, 7.7], "O27": [9.37, 5.97, 6.76], "O29": [7.36, 1.66, 2.26], "O30": [6.52, 7.39, 6.93], "O31": [5.42, 0.02, 2.3], "O32": [6.24, 6.01, 0.27], "O33": [1.89, 3.73, 8.41], "O34": [9.96, 3.86, 8.17], "O35": [9.48, 4.25, 1.88], "O37": [4.34, 9.08, 0.37], "O38": [6.81, 1.0, 5.18], "O40": [4.0, 8.32, 3.58], "O41": [0.84, 4.24, 0.65], "O42": [8.38, 9.77, 1.15], "O43": [0.46, 9.08, 0.06], "O44": [4.69, 9.46, 8.3], "O46": [6.24, 3.52, 0.64], "O47": [4.39, 6.97, 8.67], "O48": [0.7, 3.13, 3.14], "O49": [7.53, 3.1, 8.52], "O50": [1.68, 7.99, 4.93], "O51": [10.73, 3.35, 5.59], "O52": [9.41, 0.92, 6.73], "O55": [1.28, 6.66, 7.24], "O56": [3.51, 5.1, -0.06], "O58": [0.14, 6.4, 9.66], "O59": [3.41, 3.47, 2.51], "O60": [6.29, 8.11, 1.94], "O61": [10.31, 0.67, 1.62], "O62": [11.25, 1.9, 10.06], "O65": [4.89, 4.24, 8.17], "O67": [2.25, 9.42, 1.94], "O68": [2.67, 7.0, 1.24], "O69": [2.7, 5.82, 3.77], "O70": [3.5, 2.44, 9.86], "O71": [8.79, 2.33, 10.49], "O72": [9.35, -0.08, 9.17], "O73": [9.26, 1.7, 3.92], "O75": [6.76, 8.37, 9.76], "O76": [3.3, 2.62, 4.91], "O77": [5.7, 3.21, 5.57], "O80": [0.51, 6.15, 2.38], "O81": [8.42, 5.67, 9.55], "O82": [5.89, 3.7, 3.04], "O83": [8.03, 9.82, 3.6], "O85": [5.65, 1.6, 7.57], "O86": [7.4, 9.8, 7.49], "O87": [3.32, 5.02, 6.12], "O88": [0.61, 5.66, 5.26], "O89": [3.26, 1.11, 2.04], "Zr91": [4.43, 6.96, 0.18], "Zr92": [8.26, 7.92, 2.79], "Zr93": [5.0, 5.96, 7.01], "Zr94": [7.29, 2.58, 4.09], "Zr95": [2.18, 1.77, 3.6], "Zr96": [1.8, 7.7, 2.92], "Zr97": [10.55, 2.65, 1.17], "Zr98": [7.61, 6.05, 5.24], "Zr100": [6.33, 9.73, 0.82], "Zr101": [7.1, 9.6, 5.43], "Zr102": [10.56, 7.49, 5.89], "Zr103": [9.76, 1.85, 8.61], "Zr105": [0.55, 4.7, 7.25], "Zr106": [5.14, 2.09, 1.81], "Zr108": [2.38, 5.01, 1.68], "Zr109": [10.09, 5.73, 11.03], "Cl110": [10.61, 8.96, 3.14]}}, {"charge": "−1", "unpaired_electrons": 0, "carriers": "some trapped elsewhere in the film", "lowest_of_the_charges_tried_at_fermi_levels": "above 4.43 eV", "formation_energy_in_hse06_ev": 8.7, "formation_energy_in_r2scan_ev": 8.13, "correction_included_in_hse06_ev": 0.11, "bonds_of_the_added_Cl": "Zr at 2.51, Zr at 2.60, Zr at 3.12 Å", "shortest_new_or_shortened_unbridged_contacts_between_the_films_cations": ["Zr99–Zr106 at 3.79 Å"], "trapped_pairs": [{"what": "a pair of electrons", "mainly_on": [{"atom": "Zr106", "share": 0.28, "from_the_added_atom_angstrom": 6.6, "bonds": "O at 2.12, O at 2.15, O at 2.17, O at 2.19, O at 2.27, O at 2.28, O at 2.69, Zr at 3.79 Å"}, {"atom": "Zr99", "share": 0.17, "from_the_added_atom_angstrom": 6.2, "bonds": "O at 2.11, O at 2.13, O at 2.16, O at 2.16, O at 2.19, O at 2.20, O at 2.36, Zr at 3.79 Å"}, {"atom": "Zr94", "share": 0.12, "from_the_added_atom_angstrom": 5.5, "bonds": "O at 1.97, O at 2.05, O at 2.08, O at 2.10, O at 2.20, O at 2.27 Å"}]}], "other_minima": [{"uncorrected_energy_over_this_in_hse06_ev": 0.43, "unpaired_electrons": 2}], "unpaired_electrons_tried_in_either_method": [0, 2], "starts": {"HSE06": 2, "r²SCAN": 32}, "largest_force_ev_per_angstrom": 0.028, "relaxed_positions_of_atoms_that_moved_over_0.15_angstrom": {"Al1": [3.46, 4.04, 9.18], "Al2": [6.27, 4.99, 1.76], "Al3": [6.25, 8.65, 8.14], "Al4": [2.31, 6.38, 5.59], "Al5": [7.25, 2.53, -0.33], "Al7": [9.18, 9.79, 7.51], "Al8": [7.5, 6.89, 10.35], "Al10": [3.72, 10.04, 2.75], "Al11": [1.81, 1.91, 9.26], "Al13": [9.81, 10.07, 10.88], "Al14": [8.48, 4.84, 8.04], "Al16": [8.67, 11.11, 2.63], "Al18": [3.4, 9.01, 5.33], "O21": [8.75, 7.2, 11.56], "O22": [9.07, 8.87, 5.88], "O23": [7.01, 4.93, 6.98], "O24": [3.2, 0.03, 4.38], "O25": [10.54, 8.61, 7.73], "O27": [9.38, 5.95, 6.78], "O29": [7.33, 1.63, 2.28], "O30": [6.52, 7.41, 6.93], "O31": [5.4, -0.01, 2.3], "O32": [6.27, 5.99, 0.26], "O33": [1.88, 3.74, 8.43], "O34": [9.96, 3.85, 8.2], "O35": [9.49, 4.25, 1.89], "O37": [4.34, 9.06, 0.36], "O38": [6.85, 1.0, 5.29], "O40": [3.98, 8.33, 3.6], "O41": [0.87, 4.23, 0.7], "O42": [8.38, 9.76, 1.18], "O43": [0.46, 9.06, 0.09], "O44": [4.69, 9.46, 8.3], "O46": [6.22, 3.49, 0.68], "O47": [4.4, 6.97, 8.69], "O48": [0.68, 3.12, 3.18], "O49": [7.53, 3.12, 8.56], "O50": [1.66, 7.97, 4.95], "O51": [10.71, 3.34, 5.62], "O52": [9.41, 0.92, 6.76], "O55": [1.27, 6.65, 7.25], "O56": [3.52, 5.09, -0.04], "O58": [0.16, 6.38, 9.68], "O59": [3.42, 3.46, 2.57], "O60": [6.28, 8.1, 1.95], "O61": [10.3, 0.67, 1.64], "O62": [11.26, 1.9, 10.08], "O65": [4.89, 4.26, 8.21], "O67": [2.26, 9.42, 1.95], "O68": [2.67, 7.0, 1.25], "O69": [2.73, 5.81, 3.79], "O70": [3.49, 2.43, 9.85], "O71": [8.79, 2.33, 10.52], "O72": [9.35, -0.09, 9.2], "O73": [9.24, 1.7, 3.94], "O75": [6.77, 8.37, 9.78], "O76": [3.17, 2.66, 5.06], "O77": [5.68, 3.25, 5.63], "O80": [0.53, 6.15, 2.4], "O81": [8.45, 5.69, 9.56], "O82": [5.93, 3.79, 3.06], "O83": [8.02, 9.82, 3.63], "O85": [5.65, 1.62, 7.57], "O86": [7.4, 9.79, 7.53], "O87": [3.33, 5.03, 6.16], "O88": [0.61, 5.63, 5.26], "O89": [3.24, 1.12, 2.08], "Zr91": [4.45, 6.95, 0.21], "Zr92": [8.24, 7.93, 2.8], "Zr93": [5.0, 5.97, 7.03], "Zr94": [7.22, 2.54, 4.12], "Zr95": [2.19, 1.79, 3.67], "Zr96": [1.81, 7.71, 2.94], "Zr97": [10.56, 2.64, 1.2], "Zr98": [7.59, 6.03, 5.23], "Zr100": [6.32, 9.74, 0.82], "Zr101": [7.1, 9.6, 5.46], "Zr102": [10.56, 7.48, 5.91], "Zr103": [9.76, 1.84, 8.64], "Zr105": [0.55, 4.69, 7.26], "Zr106": [5.12, 2.09, 1.96], "Zr108": [2.42, 5.02, 1.72], "Zr109": [10.12, 5.73, 11.06], "Cl110": [10.61, 8.96, 3.16]}}]}